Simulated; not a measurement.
{"formula": "In2Ga17", "space_group": "R-3m", "property": "orbital make-up of the electronic states", "method": {"name": "r²SCAN, with Löwdin's projections of the states", "program": "our DFT code", "known_error": "In our tests on 61 crystals, our DFT code and VASP agreed within 0.05 eV on a centre and 1 point on a share nine times in ten, but another choice of orbitals often changes a share by 10 to 60% of itself, and typically moves a centre by 0.1 eV, or by 0.3 for an early metal's d and 0.7 for a metal's p."}, "notes": ["Our DFT code projects the states on free atoms' orbitals, made orthogonal by Löwdin's method, and our own script averages over energy, so counts and shares are approximate.", "A shell's centre is the mean energy of the middle 80% of its filled states, over all its element's atoms, and its marks are the means around their 10% and 90% points. Its count includes its share of the bonds, so a formally empty shell has one too.", "Energies are from the Fermi level, and states are counted down to −17 eV. A shell may have gaps between its marks, so its centre is a mean and needn't be a level. Weight in a distant band can pull a mark far out, and the centre too.", "Densities of states are of both spins, and are converged to about 5%, except beside narrow peaks and in dips. Those at the Fermi level are averaged over about 0.1 eV, so beside a steep edge they take in its tail.", "The rest of the states lies in shells that aren't named, such as most elements' outer s, or in no orbital, as between the atoms.", "These states are calculated without spin–orbit coupling, which would split In 5p."], "structure": {"cell": {"a": 8.633, "c": 17.17}, "sites": [["In", "6c", 0, 0, 0.3028], ["Ga", "6c", 0, 0, 0.1121], ["Ga", "9d", 0.5, 0, 0.5], ["Ga", "18f", 0.2958, 0, 0], ["Ga", "18h", 0.1359, 0.8641, 0.4498]], "relaxed_in": "r²SCAN", "starting_structure": "a calculated one from the Alexandria database"}, "values": {"filled_shells": {"In 5s": {"electrons_per_atom": 1.2, "centre_eV": -4.03, "lower_mark_eV": -8.8, "upper_mark_eV": -0.8}, "In 5p": {"electrons_per_atom": 1.4, "centre_eV": -4.65, "lower_mark_eV": -9.7, "upper_mark_eV": -0.8}, "Ga 4s": {"electrons_per_atom": 1.2, "centre_eV": -5.6, "lower_mark_eV": -9.9, "upper_mark_eV": -1.4}, "Ga 4p": {"electrons_per_atom": 1.9, "centre_eV": -4.01, "lower_mark_eV": -8.9, "upper_mark_eV": -0.6}}, "states_at_the_fermi_level_per_eV_per_atom": 0.38, "mean_states_per_eV_per_atom_in_ranges_from_the_fermi_level": {"−1.5 to 0 eV": 0.38, "−0.3 to 0 eV": 0.38, "0 to 0.3 eV": 0.39, "0 to 1.5 eV": 0.39}, "shares_at_the_fermi_level_percent": {"Ga 4p": 66, "Ga 4s": 22, "In 5p": 6, "In 5s": 4, "the rest": 2}, "states_at_the_fermi_level_per_eV_per_atom_of_its_element": {"In 5s": 0.15, "In 5p": 0.23, "Ga 4s": 0.092, "Ga 4p": 0.28}}, "ground_state": {"method": "r²SCAN", "program": "our DFT code", "energy_above_hull_meV_per_atom": 129, "magnetic_order": "none"}, "notes_on_the_results": {"notes": ["Within 1.5 eV of the Fermi level the density of states, per eV and atom and averaged over about 0.1 eV, is highest (0.42) at −1.00 eV. Within 1.5 eV of the Fermi level it is lowest (0.35) at −1.45 eV."]}, "run_times": {"this_property": ["Our DFT code, r²SCAN single point with density of states (19 atoms, 5×5×5 k-mesh, 10×10×10 k-mesh for the density of states): 68 s on 16 vCPUs (Intel Xeon)."]}}